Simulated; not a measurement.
{"formula": "KCuBr2F", "space_group": "P2_1/m", "property": "magnetic ground state among collinear orders", "method": {"name": "r²SCAN+U+rVV10 (U = 3 eV on Cu)", "program": "dft", "known_error": "It can choose the wrong order, or give one to a crystal that really has none, and on three antiferromagnets of divalent Cu in our tests, r²SCAN with a U made the strongest coupling 1.3 to 1.9 times the measured one. Its competing phases and elements may have used any of our builds. Put on one zero, their energies agreed within 0.13 meV per atom in nine of ten, but about one magnetic run in fifty ended in another state."}, "notes": ["The moments are spins alone, and a site's is that within a sphere whose radius is about 0.4 of its atom's shortest bond.", "A label such as Br1 counts that element's sites, in the structure's order.", "In our tests on five chlorides and bromides, the gap in r²SCAN with a U was up to 1.5 eV too narrow. We have tested no fluoride, whose gap may be several eV too narrow."], "caution": "Some of these results are doubtful; see the notes after them.", "structure": {"cell": {"a": 7.01, "b": 4.171, "c": 8.151, "beta": 106.79}, "sites": [["K", "2e", 0.1161, 0.25, 0.3256], ["Cu", "2e", 0.3672, 0.25, 0.7981], ["Br", "2e", 0.6065, 0.25, 0.3734], ["Br", "2e", 0.7086, 0.25, 0.957], ["F", "2e", 0.0954, 0.25, 0.696]], "relaxed_in": "r²SCAN+U+rVV10 (U = 3 eV on Cu)", "starting_structure": "a calculated one from the Alexandria database"}, "values": {"magnetic_order": "antiferromagnetic", "kind_of_order_is_decided_in_this_method": true, "net_moment_μB_per_formula_unit": 0.0, "site_moments_μB": {"Cu": [0.61, -0.61], "Br1": [0.1, -0.1], "Br2": [0.08, -0.08], "F": [0.07, -0.07]}, "list_of_orders": [{"order": "the ground state's order (spins opposed in none of the Cu–Cu pairs at 3.89 Å, all at 6.05 Å and none at 6.33 Å)", "energy_meV_per_magnetic_atom": -2.4}, {"order": "spins opposed in none of the Cu–Cu pairs at 3.89 Å, all at 6.05 Å and all at 6.33 Å", "energy_meV_per_magnetic_atom": -2.4}, {"order": "spins opposed in none of the Cu–Cu pairs at 3.89 Å, none at 6.05 Å and all at 6.33 Å", "energy_meV_per_magnetic_atom": -0.4}, {"order": "parallel spins", "energy_meV_per_magnetic_atom": 0}, {"order": "spins opposed in all of the Cu–Cu pairs at 3.89 Å, all at 6.05 Å and all at 6.33 Å", "energy_meV_per_magnetic_atom": 0.0}]}, "ground_state": {"method": "r²SCAN+U+rVV10", "program": "dft", "energy_above_hull_meV_per_atom": 47}, "notes_on_the_results": {"notes": ["By their coarse meshes of k-points, the list's energies can be several meV off.", "The crystal's relaxation moved far from the starting structure.", "Spins are parallel out to 4.17 Å, and opposed in all of the Cu–Cu pairs at 6.05 Å and in none at 6.33 Å. The spins form (101) layers 1.5 to 3.0 Å apart, two up and two down.", "This is the lowest state found from 17 collinear starts. The list's distances and energies, per Cu, are from rougher runs with fewer k-points, on the structure relaxed from parallel spins. With the full k-points, and relaxed only where that promised a gain, this state lies 2.4 meV per Cu below parallel spins. Relaxing this order promised next to no gain, so its structure is the one to which the parallel start relaxed. The list leaves out further states, from +0.2 up.", "The electrons with a U may settle in several states, and this is the lowest that a search found in this cell."]}}